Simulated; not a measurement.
{"formula": "ScAg2Sb", "space_group": "P4/mmm", "property": "plasma frequency and Fermi velocity", "method": {"name": "r²SCAN", "program": "The DFT code and BoltzTraP2 26.3.1", "known_error": "In our tests on 28 metals, its plasma frequencies missed the measured ones by 13% in the median and were mostly too high, most of all in the magnets Fe and FeSn, at 1.7 and 2.6 times the measured."}, "notes": ["BoltzTraP2 interpolated the bands from 567 irreducible k-points. The sums over the Fermi surface are at 300 K, without spin–orbit coupling. The plasma frequency is Drude's, unscreened. All electrons are taken to have one mean free path λ, which isn't calculated. Correlations that make electrons heavier are left out."], "values": {"plasma_frequency_eV": 3.97, "rms_fermi_velocity_1e5_m_per_s": 6.62, "resistivity_times_mean_free_path_1e-16_ohm_m2": 22.1, "lowest_plasma_frequency_eV": 2.62, "highest_plasma_frequency_eV": 4.49, "resistivity_times_mean_free_path_along_best_axis_1e-16_ohm_m2": 18.1, "resistivity_times_mean_free_path_along_worst_axis_1e-16_ohm_m2": 39.5}, "structure": {"cell": {"a": 4.108, "c": 4.803}, "sites": [["Sc", "1a", 0, 0, 0], ["Ag", "2e", 0, 0.5, 0.5], ["Sb", "1c", 0.5, 0.5, 0]], "relaxed_in": "r²SCAN", "starting_structure": "a calculated one from the Alexandria database"}, "ground_state": {"method": "r²SCAN", "program": "dft", "energy_above_hull_meV_per_atom": 165, "magnetic_order": "none"}, "notes_on_the_results": {"notes": ["The plasma frequency is 4.49 eV in the ab plane and 2.62 along c, with a root mean square of 3.97. On their own k-mesh, these sums have 0.28 states per eV and atom at the Fermi level.", "The resistivity times λ is 18.1 × 10⁻¹⁶ Ω m² in the ab plane and 39.5 along c, with a harmonic mean of 22.1."]}, "run_times": {"this_property": ["r²SCAN single point with band energies, 5 runs (4 atoms, 512 k-points): from 13 s (bands at 100 k-points) to 25 s (bands at 320 k-points) on 4 vCPUs (Intel Xeon), summing to 99 s.", "BoltzTraP2, band interpolation and Boltzmann transport, 3 runs (4 atoms, 5 bands): from 9 s (245 irreducible k-points) to 13 s (567 irreducible k-points) on 4 vCPUs (AMD EPYC), summing to 33 s.", "Together these used 8.8 vCPU-minutes."]}}